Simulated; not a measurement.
{"formula": "AlI3", "space_group": "P2_1/c", "property": "relaxed structure and ground state", "method": {"name": "AM05", "program": "VASP 6.6.1", "in_general": "The crystal is relaxed with density functional theory in VASP, a plane-wave PAW code, using AM05, a GGA functional, with spin. DFT starts from a learned potential's guess (PET-MAD or PET-OMat) where that lies near the starting structure, and from the starting structure too where the guess goes far. A few collinear magnetic orders are tried wherever a moment survives, and the relaxation keeps the starting symmetry unless such an order lowers it. All this is at 0 K, for perfectly ordered crystals, without zero-point energy, spin–orbit coupling, a Hubbard U or long-range dispersion forces. VASP gives the energies, forces and stresses, and our own optimiser moves the atoms and the cell, with the stress corrected for the finite cutoff.", "caveats": ["Spin–orbit coupling, which is left out, may narrow this gap. In our tests on 207 iodides, pooled over methods from PBE and r²SCAN to hybrids and G₀W₀, it took 0.2 eV off the gap in the median, and up to 0.5."]}, "caution": "Some of these results are doubtful; see the notes after them.", "structure": {"cell": {"a": 16.179, "b": 12.804, "c": 21.666, "beta": 110.8}, "sites": [["Al", "4e", 0.1176, 0.0197, 0.0317], ["I", "4e", 0.0111, 0.5871, 0.4284], ["I", "4e", 0.183, 0.3307, 0.4928], ["I", "4e", 0.2146, 0.6027, 0.6144]], "relaxed_in": "AM05", "starting_structure": "a measured one from the Crystallography Open Database", "before_relaxation": {"space_group": "P2_1/c", "cell": {"a": 9.591, "b": 6.069, "c": 11.902, "beta": 108.05}, "sites": [["Al", "4e", 0.1947, 0.0019, 0.0485], ["I", "4e", 0.0008, 0.7312, 0.3833], ["I", "4e", 0.3274, 0.2495, 0.4538], ["I", "4e", 0.3295, 0.7448, 0.7094]]}}, "values": {"volume_Å3_per_atom": 262.23, "density_g_per_cm3": 0.65, "formation_energy_eV_per_atom": -0.639, "band_gap_eV": 3.48, "least_direct_gap_eV": 3.48, "magnetic_order": "none"}, "measured": ["The calculation began from the structure of COD 8104000 (Zeitschrift für Kristallographie 219, 88, 2004)."], "notes_on_the_results": {"notes": ["Relaxed AlI₃: space group P2_1/c, 16 atoms in the primitive cell, 262.23 Å³ per atom, 0.65 g/cm³", "Neighbours: Al has 4 I (2 at 2.48 and 2 at 2.67 Å) [AlI₄ tetrahedron, angles 95 to 120°]. I1 has 2 Al at 2.67 Å (85° apart). I2 has 1 Al at 2.48 Å. I3 has 1 Al at 2.48 Å. The shortest Al–Al distance is 3.59 Å.", "The strongest bonds, judged by their lengths, form separate Al₂I₆ groups.", "DFT ends in this structure from a learned potential's guess, which lay near the starting structure.", "Formation energy: −0.639 eV per atom, from fcc Al (space group Fm-3m) and solid I₂ (space group Cmce).", "Magnetism: no moments survive from a start with parallel spins.", "Band gap (AM05): 3.48 eV, direct, at Γ. Spin–orbit coupling, which is left out, may narrow this gap. In our tests on 207 iodides, pooled over methods from PBE and r²SCAN to hybrids and G₀W₀, it took 0.2 eV off the gap in the median, and up to 0.5."], "on_the_method": {"caveats": ["Its layers, chains or molecules are all but unbound in this functional, so its volume probably depends on where the relaxation stopped."]}}, "run_times": {"this_calculation": ["VASP, AM05 single point (16 atoms, 9 k-points, spin-polarised, light settings): 24 s on 32 vCPUs (AMD EPYC).", "The learned potential PET-OMat, finite-difference Hessian to precondition DFT's relaxation, 4 runs (16 atoms): 9 to 22 s each on 4 vCPUs, summing to 53 s.", "VASP, AM05 relaxation, unconverged, 2 runs (16 atoms, 9 k-points, 26 steps): 32 min to 5.8 h each on 32 vCPUs (AMD EPYC).", "VASP, AM05 relaxation, 2 runs (16 atoms): 36 min (2 k-points, cell with vacuum, 3 steps) and 91 min (9 k-points, 4 steps) on 32 vCPUs (AMD EPYC).", "VASP, AM05 single point with band energies (16 atoms, 4 k-points, bands at 49 k-points, cell with vacuum): 31 min on 32 vCPUs (AMD EPYC).", "Together these used 287 vCPU-hours."]}}